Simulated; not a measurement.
{"formula": "Ni3Cu3In2", "space_group": "Pmmm", "property": "optical response and colour of a metal", "method": {"name": "r²SCAN", "program": "dft", "known_error": "In our tests on 21 metals, its reflectance near 633 nm missed the measured one by 4 percentage points in the median, but by 19 to 28 in copper, TiN and AuAl₂, and in an earlier test by 38 in VN."}, "notes": ["The spectrum is that of independent particles, without local fields or spin–orbit coupling. The free electrons' damping isn't calculated, but taken as 0.1 eV. The transitions between bands are smeared by 0.1 eV, and their lifetimes, which would smooth peaks and dips, are left out.", "A reflectance is a flat surface's at normal incidence, and the colour is that of its mirror reflection in daylight. They and ε are means over polarisations. The film is free-standing and has that mean ε, and the sunlight is AM1.5G. The sphere is far smaller than the wavelength, and a value for a range is a mean over photon energy.", "r²SCAN puts the filled d bands of Cu too high, so any transitions from them begin too low, in a true metal by some tenths of an eV.", "The lowest plasmon is taken as the first energy at which ε₁ rises through zero with an ε₂ under 2, or under 5 if that zero is sharp. The strongest peak of energy loss can lie far higher. Over 8 eV ε₁ often grazes zero, so the plasmon can be many eV wide, and another zero could have counted. Its energy hasn't been tested against measurement."], "values": {"unscreened_plasma_energy_of_free_electrons_eV": 5.15, "least_unscreened_plasma_energy_over_polarisations_eV": 4.09, "polarisation_of_plasmon_and_onset": "along c", "lowest_plasmon_eV": 13.26, "interband_onset_eV": null, "reflectance_percent": {"450 nm": 54, "550 nm": 56, "633 nm": 56, "650 nm": 57}, "permittivity_at_633_nm": {"ε1": -3.8, "ε2": 15}, "interband_ε2": {"0.5 eV": 85, "0.75 eV": 43, "1 eV": 32, "1.25 eV": 25, "1.5 eV": 18, "2 eV": 15, "3 eV": 11, "5 eV": 8.8}, "plasmonic_quality_−ε1/ε2_at_633_nm": 0.25, "colour_CIELAB": {"L*": 79, "a*": 0, "b*": 1, "C*": 1}, "sunlight_absorbed_by_an_opaque_piece_percent": 35, "daylight_through_a_10_nm_film_percent": 27, "width_of_hyperbolic_range_eV": 0.0, "absorption_of_a_small_sphere_in_water_um2_per_um3": {"400 to 700 nm": 19, "700 to 1350 nm": 5.2}, "mean_interband_ε2_from_800_to_2500_nm": 36}, "structure": {"cell": {"a": 3.768, "b": 3.829, "c": 7.273}, "sites": [["Ni", "1a", 0, 0, 0], ["Ni", "1c", 0, 0, 0.5], ["Ni", "1f", 0.5, 0.5, 0], ["Cu", "1h", 0.5, 0.5, 0.5], ["Cu", "2r", 0, 0.5, 0.2456], ["In", "2s", 0.5, 0, 0.2458]], "relaxed_in": "r²SCAN", "starting_structure": "a guess, made by putting other elements into a known structure and scaling its cell"}, "ground_state": {"method": "r²SCAN", "program": "dft", "energy_above_hull_meV_per_atom": 73, "magnetic_order": "none"}, "notes_on_the_results": {"notes": ["The free electrons' plasma energy is 5.15 eV (5.2 along a, 4.1 along b and 6.0 along c). The plasmon is given for light polarised along c, where the crystal conducts best. That polarisation's ε₁ first rises through zero at 4.36 eV, but with an ε₂ of 8.0 that is too damped to count as a plasmon. The lowest zero that is sharp, or has little loss, is the plasmon at 13.26 eV.", "For light polarised along c, the ε₂ of the transitions between bands is already over 1 at 0.3 eV, the lowest energy that is looked at, so no onset is given. A clear window, in which it stays under 1 just above the plasmon, is looked for only where the plasmon lies under 5 eV.", "At 633 nm, by axis, ε is −3.1 + 15i along a, 1.6 + 17i along b and −9.9 + 13i along c. Depending on the polarisation, it reflects 53% along a, 50% along b and 66% along c, a contrast of 16 points.", "The absorption of a small sphere of it in water has no strong, clear peak between 0.5 and 5 eV, but rises to 57 μm² per μm³ by 5 eV. The sphere's plasmon needs ε₁ near −3.5 and a small ε₂.", "From 4.37 eV to 4.92 eV, ε₁ is negative for one polarisation and positive for another, and that is the widest of several such stretches. But to count as hyperbolic it has to be larger in size than ε₂ in both, and no such range is 0.05 eV wide. Within that stretch it comes nearest at 4.74 eV, where ε is −0.67 + 8.9i along a, 0.67 + 8.2i along b and −0.87 + 9.8i along c."]}, "run_times": {"this_property": ["r²SCAN single point with independent-particle optics (8 atoms, 576 k-points, 288-point k-mesh for the optics, 119 bands, k·p interpolation between the k-points): 1.7 min on 4 vCPUs (AMD EPYC)."]}}